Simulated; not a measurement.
{"formula": "C6H4CoN4O2", "space_group": "P2_12_12_1", "property": "magnetic ordering temperature, exchange couplings and magnons", "method": {"name": "r²SCAN+rVV10 fit to collinear orders' energies, with a classical Monte Carlo", "program": "The DFT code and UppASD 6.0.2", "known_error": "On insulators in our tests, it came within a quarter of the measured ordering temperature for 8 of 17, and was mostly too high."}, "notes": ["These values belong to the calculated collinear order, which may well not be the real one, and another order would have others.", "The couplings are from the energies of collinear orders, with the relaxed crystal held. 9 runs were made, in cells of up to 136 atoms. The k-meshes have 8 to 16 points.", "The Curie–Weiss temperature is much rougher than an ordering temperature, and can have the wrong sign where couplings compete.", "A coupling's neighbours are the number of such pairs that an atom of its first site has, on average.", "With the same couplings, quantum spins S would have mean-field and Curie–Weiss temperatures (S + 1)/S times as large as these classical ones.", "The remaining notes are on the crystal's structure and ground state.", "r²SCAN makes azides too stable beside N₂. So an azide can seem stable though the real one would release energy by giving off N₂.", "Without a U, the gap in r²SCAN+rVV10 of a compound with moments on an open d shell can be several times too narrow.", "r²SCAN+rVV10 can choose the wrong magnetic order, or give one to a crystal that really has none."], "caution": "Some of these results are doubtful; see the notes after them.", "structure": {"cell": {"a": 5.948, "b": 9.765, "c": 12.542}, "sites": [["Co", "4a", 0.1901, 0.1797, 0.4924], ["C", "4a", 0.0214, 0.5411, 0.4873], ["C", "4a", 0.0599, 0.6431, 0.8144], ["C", "4a", 0.0532, 0.609, 0.698], ["C", "4a", 0.0991, 0.0125, 0.8391], ["C", "4a", 0.178, 0.6384, 0.5179], ["C", "4a", 0.1967, 0.6718, 0.6251], ["O", "4a", 0.0935, 0.0912, 0.6281], ["O", "4a", 0.2123, 0.7217, 0.846], ["N", "4a", 0.1151, 0.6853, 0.0743], ["N", "4a", 0.1125, 0.9773, 0.9421], ["N", "4a", 0.1383, 0.6739, 0.1697], ["N", "4a", 0.1616, 0.6606, 0.2596], ["H", "4a", 0.0031, 0.5105, 0.4047], ["H", "4a", 0.2097, 0.9598, 0.7843], ["H", "4a", 0.18, 0.2548, 0.153], ["H", "4a", 0.2159, 0.3151, 0.9579]], "relaxed_in": "r²SCAN+rVV10", "starting_structure": "a measured one from the Crystallography Open Database"}, "values": {"neel_temperature_K": null, "mean_field_temperature_K": 56, "curie_weiss_temperature_K": 56, "model_keeps_the_order": true, "magnon_bandwidth_meV": 19, "mean_spins_with_what_they_induce_μB": {"Co": 3.0}, "chief_couplings": [{"pair": "Co–Co", "distance_Å": 3.28, "neighbours": 2, "J_meV": 7.22}]}, "ground_state": {"method": "r²SCAN+rVV10", "program": "dft", "energy_above_hull_meV_per_atom": 276, "magnetic_order": "antiferromagnetic"}, "notes_on_the_results": {"notes": ["They are fitted to E = −Σ J e·e over pairs of unit vectors, so a positive J favours parallel spins. There are 3 couplings, out to 7.2 Å, which take in those of longer bonds. Of the couplings, 2 are too small to tell from none, and taken as none. The fit misses the energies by 0.21 meV per spin, where those energies span 15 meV per spin. So large a misfit could hide weak couplings that matter, so the results are rough.", "All of one atom's couplings add up to: Co +14.4 meV.", "In the model this order is stable against every small turn, so no spiral, canting or other order lies lower.", "In a classical Monte Carlo (UppASD) it orders at 1.3 K, against 56 K in mean field. Its couplings of over a twentieth of the strongest join the spins only into chains. The Monte Carlo's figure then rests on what little holds the order together, and on the shape of the sample that was simulated, so it isn't given as a value. Whether and where the real crystal orders would also depend on quantum fluctuations and on the anisotropy, which is left out.", "The magnons are from linear spin-wave theory without anisotropy, and a softer mode lies below the long waves, so no speed is given for them.", "The remaining notes are on the crystal's structure and ground state.", "Its volume ends 6% smaller than in the measured structure from which it began."]}, "run_times": {"this_property": ["r²SCAN+rVV10 single point, 9 runs (spin-polarised): from 23 s (68 atoms, 16 k-points) to 50 s (136 atoms, 8 k-points) on 16 vCPUs (AMD EPYC), summing to 5.4 min.", "UppASD, classical Heisenberg Monte Carlo temperature scan with the model's ground state and spin waves (4 spins and 4 couplings per cell, supercells of some thousands of spins): 29 s on 16 vCPUs (AMD EPYC).", "Together these used 94 vCPU-minutes."]}}